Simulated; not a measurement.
{"formula": "TlBiS2", "space_group": "R-3m", "property": "point defect", "of": {"defect": "interstitial S"}, "method": {"name": "HSE06 supercell at one k-point, with the atoms held where r²SCAN+rVV10 left them after a search in PBEsol, and corrected for its size", "program": "VASP 6.6.1, with our DFT code for the band gap and the permittivities, and pydefect 0.10.1 for the correction"}, "notes": ["Charges from +4 to −2 were calculated, in a supercell of 48 atoms whose images lie 11.3 Å apart. There, at one mean-value k-point, away from Γ, VASP relaxed 23 defect structures with PBEsol, and then, with r²SCAN+rVV10, the best at each charge that the defect held. A relaxation stops, often at its first step in the second functional, once it is predicted to gain under 4 meV more in the first or 8 meV in the second, and that gain is counted. One that runs out of steps may have up to 50 meV left. The size correction (after Kumagai and Oba) uses a static permittivity of 63 to 101 by axis.", "Only its likeliest places were calculated, so a lower one may have been missed. Only the nearest neighbours are listed, so longer bonds may be left out.", "The remaining notes are on the crystal's structure and ground state.", "The ground state's two gaps alone don't show whether spin–orbit coupling has inverted the bands.", "Without spin–orbit coupling, the gap in r²SCAN+rVV10 of a compound of Pb, Bi or Po can be far wider than the real one, as it is in PbTe and Bi₂Te₃.", "With spin–orbit coupling a gap in r²SCAN+rVV10 is usually too narrow, unless the bands are inverted, so it needn't be nearer the real one than the gap without."], "caution": "Some of these results are doubtful; see the notes after them.", "values": {"host_band_gap_eV": 0.83, "stable_charges": [0], "transition_levels": []}, "structure": {"cell": {"a": 4.095, "c": 22.098}, "sites": [["Tl", "3a", 0, 0, 0], ["Bi", "3b", 0, 0, 0.5], ["S", "6c", 0, 0, 0.2376]], "relaxed_in": "r²SCAN+rVV10", "starting_structure": "a measured one from the Crystallography Open Database"}, "ground_state": {"method": "r²SCAN+rVV10", "program": "our DFT code", "energy_above_hull_meV_per_atom": 0, "magnetic_order": "none"}, "notes_on_the_results": {"notes": ["VASP then ran HSE06 on four of the defect's structures and on the perfect cell, with the atoms held. Those are the states that were stable in r²SCAN or might become so, and the hybrid hasn't tested any other charge. The valence-band top is the perfect cell's highest level, moved by r²SCAN's step from its k-point to the true top, and the gap of 0.8 eV is HSE06's by our DFT code. These values leave out spin–orbit coupling, which narrows the ground state's gap by 0.52 eV.", "The defect is neutral at every Fermi level, with no level found in the gap. No positive state was found to be stable in the gap (though the crossing (+1/0) lies only 0.14 eV inside the valence band). No negative state was found to be stable in the gap (though the crossing (0/−2) lies only 0.10 eV inside the conduction band).", "Counting from the valence-band top, the study from r²SCAN+rVV10's energies, in the same gap, has no level in the gap.", "At a charge of 0, it has 1 S at 2.11 Å.", "Not every starting structure settled in the search for a distortion that traps a hole at a charge of −2, so a lower state at a charge of −1 may have been missed."], "on_the_method": {"known_error": "This sort of defect wasn't checked systematically, but donors' levels deeper than 0.1 eV were 0.3 eV from measured ones on average, and anion vacancies' 0.5 eV."}}, "run_times": {"this_property": ["Our DFT code, r²SCAN single point, 2 runs (4 atoms): 3 s (100 k-points) and 3 s (392 k-points) on 4 vCPUs (AMD EPYC).", "Our DFT code, r²SCAN single point with band energies, 2 runs (4 atoms, 256 k-points): 3 s (bands at 14 k-points) and 5 s (bands at 150 k-points) on 4 vCPUs (AMD EPYC).", "Our DFT code, HSE06 single point with band energies (4 atoms, 196 k-points, bands at 1 k-point): 44 s on 16 vCPUs (Intel Xeon).", "Our DFT code, r²SCAN single point with band energies (4 atoms, 196 k-points, bands at 4 k-points): 7 s on 4 vCPUs (Intel Xeon).", "Our DFT code, r²SCAN DFPT Γ-point phonons, permittivity and Born charges with their ground state (4 atoms, 392 k-points, further k-points of its own for the field's response): 30 s on 16 vCPUs (Intel Xeon).", "Our DFT code, r²SCAN DFPT Γ-point phonons with their ground state (4 atoms, 1,728 k-points): 38 s on 16 vCPUs (Intel Xeon).", "pydefect, finite-size charge corrections, 27 runs: 2 to 6 s each on 4 vCPUs, summing to 82 s.", "Its runs, timed or not, include those on the perfect crystal, and the semilocal search for the defect's structures."]}}